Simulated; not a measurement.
{"formula": "YMg9Cu3", "space_group": "C2/m", "property": "optical response and colour of a metal", "method": {"name": "r²SCAN", "program": "dft", "known_error": "In our tests on 21 metals, its reflectance near 633 nm missed the measured one by 4 percentage points in the median, but by 19 to 28 in copper, TiN and AuAl₂, and in an earlier test by 38 in VN."}, "notes": ["The spectrum is that of independent particles, without local fields or spin–orbit coupling. The free electrons' damping isn't calculated, but taken as 0.1 eV. The transitions between bands are smeared by 0.1 eV, and their lifetimes, which would smooth peaks and dips, are left out.", "A reflectance is a flat surface's at normal incidence, and the colour is that of its mirror reflection in daylight. They and ε are means over polarisations. The film is free-standing and has that mean ε, and the sunlight is AM1.5G. The sphere is far smaller than the wavelength, and a value for a range is a mean over photon energy.", "r²SCAN puts the filled d bands of Cu too high, so any transitions from them begin too low, in a true metal by some tenths of an eV.", "The lowest plasmon is taken as the first energy at which ε₁ rises through zero with an ε₂ under 2, or under 5 if that zero is sharp. The strongest peak of energy loss can lie far higher. Over 8 eV ε₁ often grazes zero, so the plasmon can be many eV wide, and another zero could have counted. Its energy hasn't been tested against measurement."], "values": {"unscreened_plasma_energy_of_free_electrons_eV": 4.69, "least_unscreened_plasma_energy_over_polarisations_eV": 4.46, "polarisation_of_plasmon_and_onset": "none, as they are those of the mean ε", "lowest_plasmon_eV": 11.39, "interband_onset_eV": null, "reflectance_percent": {"450 nm": 69, "550 nm": 71, "633 nm": 70, "650 nm": 70}, "permittivity_at_633_nm": {"ε1": -14, "ε2": 19}, "interband_ε2": {"0.5 eV": 128, "0.75 eV": 63, "1 eV": 40, "1.25 eV": 26, "1.5 eV": 20, "2 eV": 19, "3 eV": 9.0, "5 eV": 2.7}, "plasmonic_quality_−ε1/ε2_at_633_nm": 0.7, "colour_CIELAB": {"L*": 87, "a*": -1, "b*": 1, "C*": 1}, "sunlight_absorbed_by_an_opaque_piece_percent": 25, "daylight_through_a_10_nm_film_percent": 23, "width_of_hyperbolic_range_eV": 0.0, "absorption_of_a_small_sphere_in_water_um2_per_um3": {"400 to 700 nm": 15, "700 to 1350 nm": 3.7}, "mean_interband_ε2_from_800_to_2500_nm": 48}, "structure": {"cell": {"a": 5.414, "b": 13.913, "c": 7.189, "beta": 109.43}, "sites": [["Y", "2a", 0, 0, 0], ["Mg", "2c", 0, 0, 0.5], ["Mg", "8j", 0.0905, 0.3899, 0.2106], ["Mg", "8j", 0.1571, 0.1787, 0.3308], ["Cu", "2d", 0, 0.5, 0.5], ["Cu", "4e", 0.25, 0.25, 0]], "relaxed_in": "r²SCAN", "starting_structure": "a guess, made by putting other elements into a known structure and scaling its cell"}, "ground_state": {"method": "r²SCAN", "program": "dft", "energy_above_hull_meV_per_atom": 38, "magnetic_order": "none"}, "notes_on_the_results": {"notes": ["The free electrons' plasma energy is 4.69 eV (4.9 at 25° from a, 4.7 at 45° from c and 4.5 along b). With the transitions between bands, the lowest plasmon lies at 11.39 eV, where the mean ε₁ rises through zero and ε₂, with the free electrons' part, is 0.36.", "The mean ε₂ of the transitions between bands is already over 1 at 0.3 eV, the lowest energy that is looked at, so no onset is given. A clear window, in which it stays under 1 just above the plasmon, is looked for only where the plasmon lies under 5 eV.", "At 633 nm, depending on the polarisation, the reflectance runs from 67 to 76%, a contrast of 9 points.", "The absorption of a small sphere of it in water has no strong, clear peak between 0.5 and 5 eV, but rises to 185 μm² per μm³ by 5 eV. The sphere's plasmon needs ε₁ near −3.5 and a small ε₂."]}, "run_times": {"this_property": ["r²SCAN single point with independent-particle optics (13 atoms, 240 k-points, 161 bands, k·p interpolation between the k-points): 71 s on 16 vCPUs (AMD EPYC)."]}}